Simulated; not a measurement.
{"formula": "KLi2CuI4", "space_group": "I-42m", "property": "spin–orbit splittings at the band edges", "method": {"name": "r²SCAN with spin–orbit coupling", "program": "dft", "known_error": "In our tests on 11 semiconductors with no atom heavier than tellurium, r²SCAN's split-off energies were typically 5% under the measured ones (in Carrier and Wei, arXiv:cond-mat/0403409), while its gaps are usually too narrow, and its spin splittings have had only one test against measurement (Sakano et al., arXiv:1205.3005)."}, "notes": ["The bands, and so the gap, were made self-consistent with spin–orbit coupling, with no atom moved.", "Coordinates of k are in the reciprocal axes of the conventional cell.", "The remaining notes are on the crystal's structure and ground state.", "r²SCAN binds monovalent Cu in halides too weakly against divalent Cu and the metal, by 0.3 to 0.5 eV for each Cu atom in our tests against measurement. So it makes the real CuCl, CuBr and CuI unstable, and halides with less Cu too stable.", "r²SCAN+rVV10 puts Cu's and Ag's filled d levels too high, so such a compound's gap is typically 1 to 2 eV too narrow, and can close."], "structure": {"cell": {"a": 7.547, "c": 9.005}, "sites": [["K", "2a", 0, 0, 0], ["Li", "4d", 0, 0.5, 0.25], ["Cu", "2b", 0, 0, 0.5], ["I", "8i", 0.2038, 0.2038, 0.342]], "relaxed_in": "r²SCAN+rVV10", "starting_structure": "a calculated one from the Alexandria database"}, "values": {"r²SCAN_gap_without_the_coupling_eV": 3.17, "r²SCAN_gap_with_the_coupling_eV": 3.14, "valence_top_at": "near k = (0.58, 0, 0)", "conduction_bottom_at": "Γ", "valence_spin_splitting_meV": 67, "conduction_spin_splitting_meV": 0, "conduction_spin_splitting_coefficient_α_eV_Å": "under 0.05"}, "ground_state": {"method": "r²SCAN+rVV10", "program": "dft", "energy_above_hull_meV_per_atom": 52, "magnetic_order": "none"}, "notes_on_the_results": {"notes": ["Without the coupling, the valence edge at the zone-boundary point k = (0, 0, 1) has three levels within 224 meV. With it, the second pair of levels there lies 204 meV lower than the first, and the third 241 meV lower. The closest fit to one threefold level has a split-off energy of 51 meV. That doesn't count as a value, since unrelated levels can fit an energy so far under their spread by chance.", "Without the coupling, the conduction edge isn't a threefold level that lies clear of the other bands, so it gets no split-off energy.", "Spins at the valence edge: the band's two branches lie 67 meV apart. The edge is a valley away from the k-points at which time reversal makes them meet, so it has no linear coefficient.", "Spins at the conduction edge: the band's two branches lie within 1 meV of each other. Near Γ they have no splitting that is linear in k, or one with a coefficient under 0.05 eV Å."]}, "run_times": {"this_property": ["r²SCAN single point, 2 runs (8 atoms): 6 s (45 k-points) and 17 s (144 k-points) on 4 vCPUs (Intel Xeon).", "r²SCAN single point with band energies, 2 runs (8 atoms, 45 k-points): 12 s (bands at 6 k-points) and 24 s (bands at 37 k-points) on 4 vCPUs (Intel Xeon).", "r²SCAN+SOC single point with band energies (8 atoms, 45 k-points, with a search for the band edges over many further k-points): 32 s on 16 vCPUs (Intel Xeon).", "Together these used 12 vCPU-minutes."]}}